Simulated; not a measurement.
{"series": "Monolayers with Mg on the site of a cation beside a vacancy on the site of an anion", "what_changes": "the host", "about": "These values are gathered from the members' own records, and the series may have further members that aren't given here. A pair of members is compared in the methods that have both. The methods disagree on it if two put it in opposite orders, each by more than any stated margin, and it's otherwise too close to tell if one is within that margin. Signs are counted likewise. A percentage is null where the mean size is within the margin. Agreement between methods doesn't show that they're right.", "quantities": [{"quantity": "the neutral defect's formation energy, with every element from its own phase, in eV", "methods_and_checks": ["Plane-wave DFT, of single defects or pairs in free-standing monolayers, in cells of 72 to 252 sites at Γ, with no spin–orbit coupling. Each charge's lowest shape and spin was searched for, and charged cells are corrected to a lone defect. HSE06, r²SCAN+rVV10 and rev-vdW-DF2 are relaxed on their own lattices. The screened hybrid, whose exact exchange follows the sheet's screening, is a single point on HSE06's structure. X_Y is X on a site of Y, v a vacancy, ad an adatom and i an interstitial. The levels missed their lab check, by about 15% of the gap against 12 that were measured on substrates, and ordered those no better than chance. HSE06's type of doping was right in 24 of 26 cases. No formation energy was checked against a measurement."], "members": [{"member": "Mg_B–v_N in h-BN", "note": "The defect bends or strains the whole cell, so its energies depend on the cell's size, and a substrate would change them.", "HSE06": 8.19, "r²SCAN+rVV10": 8.07, "rev-vdW-DF2": 7.7}, {"member": "Mg_In–v_Se in InSe", "HSE06": 2.3, "r²SCAN+rVV10": 2.26, "rev-vdW-DF2": 1.71}, {"member": "Mg_Sn–v_S in SnS₂", "HSE06": -0.44, "r²SCAN+rVV10": -0.18, "rev-vdW-DF2": -0.38}], "agreement": {"margin": 0.1, "all methods": {"on_each_member's_sign": {"agree": 3, "disagree": 0}, "on_each_pair's_order": {"agree": 3, "disagree": 0}}, "r²SCAN+rVV10 against HSE06": {"on_each_member's_sign": {"agree": 3, "disagree": 0}, "on_each_pair's_order": {"agree": 3, "disagree": 0}, "mean_difference": 0.0333, "mean_absolute_difference_as_percent_of_the_mean_size": 3.8, "mean_absolute_difference_in_changes_between_members_as_percent_of_their_mean_size": 4.4}, "rev-vdW-DF2 against HSE06": {"on_each_member's_sign": {"agree": 3, "disagree": 0}, "on_each_pair's_order": {"agree": 3, "disagree": 0}, "mean_difference": -0.34, "mean_absolute_difference_as_percent_of_the_mean_size": 10.4, "mean_absolute_difference_in_changes_between_members_as_percent_of_their_mean_size": 7.5}}}, {"quantity": "the (+1/0) level, in eV above the middle of each method's own gap", "methods_and_checks": ["Plane-wave DFT, of single defects or pairs in free-standing monolayers, in cells of 72 to 252 sites at Γ, with no spin–orbit coupling. Each charge's lowest shape and spin was searched for, and charged cells are corrected to a lone defect. HSE06, r²SCAN+rVV10 and rev-vdW-DF2 are relaxed on their own lattices. The screened hybrid, whose exact exchange follows the sheet's screening, is a single point on HSE06's structure. X_Y is X on a site of Y, v a vacancy, ad an adatom and i an interstitial. The levels missed their lab check, by about 15% of the gap against 12 that were measured on substrates, and ordered those no better than chance. HSE06's type of doping was right in 24 of 26 cases. No formation energy was checked against a measurement."], "members": [{"member": "Mg_B–v_N in h-BN", "note": "HSE06's gap is 5.67 eV.", "HSE06": -2.96, "screened hybrid": -2.85, "r²SCAN+rVV10": -2.95, "rev-vdW-DF2": -2.58}, {"member": "Mg_In–v_Se in InSe", "note": "HSE06's gap is 2.27 eV.", "HSE06": -0.23, "screened hybrid": -0.29, "r²SCAN+rVV10": -0.49, "rev-vdW-DF2": -0.29}, {"member": "Mg_Sn–v_S in SnS₂", "note": "HSE06's gap is 2.52 eV. In HSE06 and the screened hybrid the perfect sheet's own level for trapped holes is deeper than this one or within 0.2 eV of it, so in this step the defect holds them little better, if at all. At the charge +1, r²SCAN+rVV10 has another shape or spin than HSE06, and rev-vdW-DF2 starts from that. In HSE06 the charge +1 is never the lowest (negative U).", "HSE06": -1.17, "screened hybrid": -1.18, "r²SCAN+rVV10": -1.15, "rev-vdW-DF2": -0.94}], "agreement": {"margin": 0.1, "all methods": {"on_each_member's_sign": {"agree": 3, "disagree": 0}, "on_each_pair's_order": {"agree": 3, "disagree": 0}}, "screened hybrid against HSE06": {"on_each_member's_sign": {"agree": 3, "disagree": 0}, "on_each_pair's_order": {"agree": 3, "disagree": 0}, "mean_difference": 0.0133, "mean_absolute_difference_as_percent_of_the_mean_size": 4.1, "mean_absolute_difference_in_changes_between_members_as_percent_of_their_mean_size": 6.2}, "r²SCAN+rVV10 against HSE06": {"on_each_member's_sign": {"agree": 3, "disagree": 0}, "on_each_pair's_order": {"agree": 3, "disagree": 0}, "mean_difference": -0.0767, "mean_absolute_difference_as_percent_of_the_mean_size": 6.7, "mean_absolute_difference_in_changes_between_members_as_percent_of_their_mean_size": 10.3}, "rev-vdW-DF2 against HSE06": {"on_each_member's_sign": {"agree": 3, "disagree": 0}, "on_each_pair's_order": {"agree": 3, "disagree": 0}, "mean_difference": 0.183, "mean_absolute_difference_as_percent_of_the_mean_size": 15.4, "mean_absolute_difference_in_changes_between_members_as_percent_of_their_mean_size": 16.1}}}, {"quantity": "the (0/-1) level, in eV above the middle of each method's own gap", "methods_and_checks": ["Plane-wave DFT, of single defects or pairs in free-standing monolayers, in cells of 72 to 252 sites at Γ, with no spin–orbit coupling. Each charge's lowest shape and spin was searched for, and charged cells are corrected to a lone defect. HSE06, r²SCAN+rVV10 and rev-vdW-DF2 are relaxed on their own lattices. The screened hybrid, whose exact exchange follows the sheet's screening, is a single point on HSE06's structure. X_Y is X on a site of Y, v a vacancy, ad an adatom and i an interstitial. The levels missed their lab check, by about 15% of the gap against 12 that were measured on substrates, and ordered those no better than chance. HSE06's type of doping was right in 24 of 26 cases. No formation energy was checked against a measurement."], "members": [{"member": "Mg_B–v_N in h-BN", "note": "HSE06's gap is 5.67 eV.", "HSE06": 1.63, "screened hybrid": 1.86, "r²SCAN+rVV10": 1.26, "rev-vdW-DF2": 1.41}, {"member": "Mg_In–v_Se in InSe", "note": "HSE06's gap is 2.27 eV.", "HSE06": 0.1, "screened hybrid": 0.1, "r²SCAN+rVV10": -0.02, "rev-vdW-DF2": 0.15}, {"member": "Mg_Sn–v_S in SnS₂", "note": "HSE06's gap is 2.52 eV.", "HSE06": 1.35, "screened hybrid": 1.3, "r²SCAN+rVV10": 1.19}], "agreement": {"margin": 0.1, "all methods": {"on_each_member's_sign": {"agree": 2, "disagree": 0, "too_close_to_tell": 1}, "on_each_pair's_order": {"agree": 2, "disagree": 0, "too_close_to_tell": 1}}, "screened hybrid against HSE06": {"on_each_member's_sign": {"agree": 2, "disagree": 0, "too_close_to_tell": 1}, "on_each_pair's_order": {"agree": 3, "disagree": 0}, "mean_difference": 0.06, "mean_absolute_difference_as_percent_of_the_mean_size": 9.1, "mean_absolute_difference_in_changes_between_members_as_percent_of_their_mean_size": 18.3}, "r²SCAN+rVV10 against HSE06": {"on_each_member's_sign": {"agree": 2, "disagree": 0, "too_close_to_tell": 1}, "on_each_pair's_order": {"agree": 2, "disagree": 0, "too_close_to_tell": 1}, "mean_difference": -0.217, "mean_absolute_difference_as_percent_of_the_mean_size": 21.1, "mean_absolute_difference_in_changes_between_members_as_percent_of_their_mean_size": 16.3}, "rev-vdW-DF2 against HSE06": {"on_each_member's_sign": {"agree": 1, "disagree": 0, "too_close_to_tell": 1}, "on_each_pair's_order": {"agree": 1, "disagree": 0}, "mean_difference": -0.085, "mean_absolute_difference_as_percent_of_the_mean_size": 15.6, "mean_absolute_difference_in_changes_between_members_as_percent_of_their_mean_size": 17.6}}}]}